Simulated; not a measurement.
{"title": "the first reaction of Br₂ near the Si–Si back bond of (*Si)SiBr₃, on Si(100)-(2×1), with one H on each dimer atom (after 2 HBr)", "sort": "an etchant's first reaction at a bond", "process": "chemical etching, by neutral molecules or atoms in a vacuum, with no ions, light or solvent", "equation": "the surface + Br₂(g) → Br (on a further Si44) + Br (on a further Si53), with the surface's Si45–Si53 parted, and Si45–H76 formed", "notation": "A star marks an atom that is bound to the rest of the solid, a dot a dangling bond, and (g) one molecule or atom in the gas.", "surface": "Si(100)-(2×1), with one H on each dimer atom. On the reacting Si atom, Br took the place of H. The surface had already been through (*Si)₂(*SiH)SiBr + HBr(g) → (*Si)₂SiBr₂ + *SiH₂. Then came (*Si)₂SiBr₂ + HBr(g) → (*Si)SiBr₃ + *SiH. Each earlier step gave the lowest such product that a search found, whatever its barrier.", "molecules": ["Br₂, bromine"], "method": {"slab": "The slab was cut from the bulk crystal, with 7 atomic layers and an H-capped back. The lowest 2 layers and their H are held. For this record DFT relaxed all but the 32 held atoms of the slab's 84 (Si₅₆H₂₅Br₃), in a periodic cell of 10.87 by 10.87 Å at 90° (1.18 nm²) that is 27.5 Å high. The cell's sides and the held atoms' places were set beforehand, with our DFT code, another plane-wave PAW code.", "dft": "Plane-wave PAW DFT in VASP 6.6.1, with a cutoff of 500 eV, a 2×2 mesh of k-points shifted from Γ by 0.5 and 0.5 of a step, Gaussian smearing of 0.01 eV and a dipole correction. Each gas is one molecule in a box, at the same cutoff. The PAW datasets are VASP's Br_GW, H_GW and Si, whose projectors are applied in real space on slabs. Structures were converged on r²SCAN+rVV10's own forces, to 0.03 eV/Å unless a doubt says otherwise, by our optimiser, in which a learned potential only chooses the next point. Each energy is then a single point from a fresh start, with its total moment held at a whole number. Where a closed shell on a slab had orbitals that polarise easily, or a narrow gap, a start with opposed moments was tried too, and a triplet if that won, if the gap was narrow or, in r²SCAN+rVV10, if one atom had filled and empty levels close together. A molecule with a small gap was tried at other total moments. Other methods began from r²SCAN+rVV10's moments, and on a slab kept an open shell's total. The lowest state is given, and that search can miss a lower one. The values in HSE06-D3(BJ), rev-vdW-DF2 and RPBE are such single points on r²SCAN+rVV10's structures, and not those methods' own minima or saddles. RPBE has no dispersion term, so can put a state that dispersion binds, as it does a large adsorbed molecule, far too high. Short launches in RPBE start each run, seed its spins, and print the charges of r²SCAN+rVV10's orbitals, which they then hold still. Their energies and forces, of which VASP can warn, aren't used. HSE06's exact exchange is on VASP's coarser grid (PRECFOCK = Fast), which by an estimate puts about 1% of such cases off by 0.02 to 0.05 eV, or over 10% of a small value.", "search": "Paths were searched with the potential PET-MAD (PET-MAD-S 1.6, learned from r²SCAN without spin), with D3(BJ) added. From 3 choices of reacting atoms it relaxed 132 poses with the bonds half made, tried to climb from 22 of them to saddles, and drove the bonds from 10 other starts, and found 18 paths, repeats included. The choices were of these sorts: end on; side on. 3 of the lowest paths were then tried in DFT. The record gives one that runs downhill from the gas if there is one, and otherwise the lowest, preferring those without side reactions. Each saddle has a negative curvature in DFT, and was followed down on both sides. A lower path, or another reaction altogether, may exist. Any barrier between the gas and the path's start wasn't searched for in DFT. Beside those counts, a second search from 32 new starts, with another learned potential, offered DFT no further path. Paths that begin after some other reaction were refused.", "zero_point_terms": "They are harmonic, from the vibrations of 11 atoms at and around the reacting bonds, with all the others held. DFT's are from central differences of 0.03 Å, which soften the turning of an X–H, so that a free H₂'s or HF's reads up to about 200i cm⁻¹. "}, "known_errors": ["Where 17 saddles from the same search were set against experiments, mostly for small molecules on silicon and metals, r²SCAN+rVV10's energy from the gas was off by 0.38 eV on average (70% of their mean size), and too low in 16. Against seven measured activation energies of eliminations from silanes, halodisilanes and germanes in the gas, r²SCAN+rVV10 with zero-point terms was off by 0.18 eV on average (8%), and missed our mark on the changes between like reactions (0.28 eV off, or about 100% of their mean size). On those molecules ωB97M-V (7%) and CCSD(T) (5%) met our marks. The highest step of one atom's removal didn't predict the measured activation energies of eight whole etches of Si and SiO₂, and missed our mark. Three of those, all by halogens or their atoms, had a stage for which no path to a stable product was found, and the other five were off by 0.8 eV on average (about 80%). These checks, and any counts of repeated searches, are from calculations in our DFT code, another code. The quickest 26 of 28 steps that were searched afresh in both codes had the same sort of outcome, though in one a search found only a part of the path. Their r²SCAN+rVV10 barriers and other energies differed by a mean 0.018 eV (under 2%), and by at most 0.05 eV but for two reaction energies (0.13 and 0.28 eV), whose searches probably found different products. The other 2 weren't compared.", "In a random 44 steps with a whole barrier, a harder search from another seed moved that by a mean 0.04 eV (3%), and lowered no highest saddle by over 0.05 eV, but in two it found only a barrier 0.3 or 0.5 eV (5 or 48%) higher. Of eight with a partial or stray path, it lowered one by 1.05 eV (75% of those barriers' mean). Of 11 with no barrier, it gave a saddle in one. ", "Energies are electronic ones, extrapolated to no smearing, with no zero-point, thermal or entropy terms and no spin–orbit coupling. They hold for this slab and coverage, and the slab's size wasn't varied for this case.", "A surface that earlier steps prepared may not be in its lowest form. ", "Only this bond was searched, so the etchant may react more easily at another. "], "doubts": ["This is the flat monohydride, whereas a wafer that was last cleaned in HF is rougher and richer in H.", "Some of these results are doubtful; see the notes after them."], "reacting_bonds": {"mechanism_searched": "A search for the cleavage of just this bond found no path from the whole etchant and surface. So this one asked only for one Br–Br bond's parting beside it, and the equation tells what followed.", "how_the_search_began": "side on", "bonds_to_break": ["Br85–Br86"], "pairs_that_the_search_drew_together": ["Si49–Br85", "Si48–Br86"], "bonds_free_to_break_or_stay": ["Si49–Si48"]}, "outcome": "One saddle was found on the path.", "values": [{"quantity": "barrier", "definition": "The energy of the saddle less that of the adsorbed complex. The path itself starts 0.06 eV above the latter, and no barrier between those two was calculated.", "eV": {"r²SCAN+rVV10": 1.1, "HSE06-D3(BJ)": 1.23, "rev-vdW-DF2": 0.94, "RPBE": 1.56}}, {"quantity": "saddle's energy from the gas", "definition": "The energy of the saddle less that of the reactants apart. It's negative where the saddle lies below the gas's level.", "eV": {"r²SCAN+rVV10": 0.73, "HSE06-D3(BJ)": 0.78, "rev-vdW-DF2": 0.53, "RPBE": 1.69}}, {"quantity": "reverse barrier", "definition": "The energy of the saddle less that of the path's end.", "eV": {"r²SCAN+rVV10": 1.47, "HSE06-D3(BJ)": 1.6, "rev-vdW-DF2": 1.28, "RPBE": 1.32}}, {"quantity": "largest rise", "definition": "Each method's own largest rise from one state to a later one, between the reactants and the products, among the states that it calculated. In r²SCAN+rVV10 it's from the adsorbed complex to the saddle.", "eV": {"r²SCAN+rVV10": 1.1, "HSE06-D3(BJ)": 1.23, "rev-vdW-DF2": 0.94, "RPBE": 1.69}}, {"quantity": "adsorption energy", "definition": "The energy of the adsorbed complex less that of the reactants apart. It's negative where the gas binds, before it reacts. Only places near the reacting sites were searched.", "eV": {"r²SCAN+rVV10": -0.37, "HSE06-D3(BJ)": -0.45, "rev-vdW-DF2": -0.41, "RPBE": 0.14}}, {"quantity": "reaction energy", "definition": "The energy of the path's end less that of the reactants apart. It's negative where the step releases energy. The product is the minimum in which this path ends, and may not be the lowest.", "eV": {"r²SCAN+rVV10": -0.75, "HSE06-D3(BJ)": -0.82, "rev-vdW-DF2": -0.75, "RPBE": 0.38}}], "notes": ["HSE06-D3(BJ)'s values, and any that build on them, are less sure for the saddle, where r²SCAN+rVV10's gap is under 0.3 eV, since exact exchange on so few k-points can open a false gap."], "states": {"about": "All of these are r²SCAN+rVV10's, unless a key names another method. An atom's number is its place in the cell, and a bonded neighbour is any atom within about 1.3 times the sum of the covalent radii, which at a saddle can be a mere contact. Energies count from the surface before the step, with any arriving gas far away. An imaginary wavenumber is from DFT's curvature along a direction that the optimiser's model gave, so its size is roughly a lower limit. Stiff vibrations are the harmonic ones above 1300 cm⁻¹, of the atoms around the reacting bonds alone. A slab's gap and edges are those of the whole thin slab at its k-points, surface states and underside included, so they aren't the material's own. Those points omit Γ, so they can overstate even the slab's gap, and serve only to compare states. Where a molecule has no bound empty level, its LUMO is a state of its box. The dipole is the whole cell's, and is positive where its positive end is on top. Bader's charges are left out where their basins were doubtful, and on a slab with covalent bonds between like atoms, where their signs can mislead. Hirshfeld's are on another scale, and are usually several times smaller. ", "in_order": [{"state": "the surface before the step", "is": "a minimum", "lengths_Å": {"Si49–Si48": 2.42}, "stiff_vibrations_per_cm": [2206], "bonded_neighbours_Å": {"Si48": "Si56 2.37, Si33 2.41, Si36 2.41, Si49 2.42", "Si49": "Br80 2.23, Br83 2.23, Br81 2.24, Si48 2.42"}, "hirshfeld_charges_e": {"Si48": 0.02, "Si49": 0.23}, "gap_eV": {"r²SCAN+rVV10": 1.8, "HSE06-D3(BJ)": 2.24}, "band_edges_from_the_vacuum_eV": {"r²SCAN+rVV10": {"highest_filled": -5.54, "lowest_empty": -3.74}, "HSE06-D3(BJ)": {"highest_filled": -5.8, "lowest_empty": -3.57}}, "dipole_e_Å": -0.14}, {"state": "the arriving gas", "is": "a molecule of Br₂", "lengths_Å": {"Br85–Br86": 2.29}, "bonded_neighbours_Å": {"Br85": "Br86 2.29", "Br86": "Br85 2.29"}, "hirshfeld_charges_e": {"Br85": 0.0, "Br86": 0.0}, "homo_lumo_gap_eV": {"r²SCAN+rVV10": 2.64, "HSE06-D3(BJ)": 3.7}}, {"state": "the adsorbed complex", "is": "a minimum off the path, the lowest that was found with the gas whole, which may lie at another site", "energy_eV": -0.37, "lengths_Å": {"Br85–Br86": 2.31, "Br85–Br80": 3.15, "Br85–H79": 2.98}, "stiff_vibrations_per_cm": [2214], "bonded_neighbours_Å": {"H79": "Si56 1.48", "Br80": "Si49 2.25", "Br85": "Br86 2.31", "Br86": "Br85 2.31"}, "hirshfeld_charges_e": {"H79": -0.09, "Br80": -0.01, "Br85": 0.04, "Br86": 0.0}, "gap_eV": {"r²SCAN+rVV10": 1.17, "HSE06-D3(BJ)": 1.85}, "dipole_e_Å": -0.19}, {"state": "the path's start", "is": "a minimum", "energy_eV": -0.31, "lengths_Å": {"Br85–Br86": 2.34, "Si49–Br85": 5.69, "Si48–Br86": 6.8, "Si49–Si48": 2.42}}, {"state": "the saddle", "is": "a saddle", "energy_eV": 0.73, "lengths_Å": {"Br85–Br86": 3.25, "Si49–Br85": 4.83, "Si48–Br86": 5.95, "Si49–Si48": 2.45}, "stiff_vibrations_per_cm": [2221], "bonded_neighbours_Å": {"Si48": "Si56 2.37, Si36 2.41, Si33 2.42, Si49 2.45", "Si49": "Br80 2.21, Br81 2.22, Br83 2.23, Si48 2.45", "Br85": "Si47 2.35", "Br86": "none"}, "hirshfeld_charges_e": {"Si48": 0.03, "Si49": 0.23, "Br85": 0.01, "Br86": -0.23}, "gap_eV": {"r²SCAN+rVV10": 0.12, "HSE06-D3(BJ)": 0.47}, "dipole_e_Å": -0.79, "other_bonds_since_the_reactants": "Si47–Br85 formed, and Si35–Si47 parted"}, {"state": "the path's end", "is": "a minimum", "energy_eV": -0.75, "lengths_Å": {"Br85–Br86": 3.57, "Si49–Br85": 4.96, "Si48–Br86": 6.36, "Si49–Si48": 2.43}, "stiff_vibrations_per_cm": [2243], "bonded_neighbours_Å": {"Si48": "Si56 2.37, Si33 2.41, Si36 2.41, Si49 2.43", "Si49": "Br80 2.22, Br81 2.23, Br83 2.24, Si48 2.43", "Br85": "Si44 2.89", "Br86": "Si53 2.21"}, "hirshfeld_charges_e": {"Si48": 0.03, "Si49": 0.22, "Br85": -0.2, "Br86": -0.02}, "gap_eV": {"r²SCAN+rVV10": 1.23, "HSE06-D3(BJ)": 1.69}, "dipole_e_Å": -0.33, "other_bonds_since_the_reactants": "Si44–Br85, Si45–H76 and Si53–Br86 formed, and Si45–Si53 parted"}]}, "structures": {"about": "Positions in Å of the reacting groups and the atoms that hold them, with the vacuum along +z. The minima and saddles are r²SCAN+rVV10's. The slab is periodic in its plane, so two bonded atoms may be printed a cell apart.", "the path's start": "Si33 -0.02 5.42 12.55; Si36 2.75 2.80 12.39; Si44 -4.10 4.13 13.68; Si47 -1.33 1.21 13.65; Si48 1.31 3.97 13.93; Si49 1.66 4.82 16.17; Si53 7.57 5.95 14.93; Si56 0.43 2.01 14.93; Br80 -0.43 5.08 16.88; Br81 2.57 3.31 17.54; Br83 2.62 6.76 16.74; Br85 -2.75 1.51 17.57; Br86 7.66 3.33 18.97", "the saddle": "Si33 0.01 5.37 12.55; Si36 2.77 2.82 12.39; Si44 -4.13 4.10 13.79; Si47 -1.59 1.42 14.17; Si48 1.37 3.97 13.97; Si49 1.74 4.82 16.24; Si53 7.61 5.97 14.95; Si56 0.58 1.95 14.93; Br80 -0.32 5.16 16.97; Br81 2.61 3.33 17.63; Br83 2.74 6.75 16.70; Br85 -2.53 2.55 16.01; Br86 6.16 4.47 17.46", "the path's end": "Si33 0.03 5.35 12.53; Si36 2.75 2.78 12.39; Si44 -4.13 4.03 13.85; Si47 -1.34 1.23 13.76; Si48 1.35 3.95 13.97; Si49 1.73 4.85 16.19; Si53 7.11 5.92 15.19; Si56 0.47 2.00 14.98; Br80 -0.34 5.23 16.87; Br81 2.56 3.34 17.61; Br83 2.79 6.74 16.76; Br85 -2.71 2.67 15.97; Br86 7.19 5.79 17.39"}, "notes_on_the_results": {"doubts": ["By the path's end, Si45–Si53 parted too. The search didn't ask for that, and the energies include it."]}, "run_times": ["r²SCAN+rVV10 relaxation in VASP, with the learned potential PET-MAD choosing the steps (80 atoms): 707 s on 16 vCPUs (AMD EPYC).", "r²SCAN+rVV10 single point in VASP, after a rough start in RPBE, 20 runs (80 to 86 atoms): 276 to 3,088 s each on 32 vCPUs (AMD EPYC, Intel Xeon).", "search for the lowest product with the learned potential PET-MAD and D3(BJ), 3 runs (82 to 86 atoms): 176 to 323 s each on 16 vCPUs (AMD EPYC).", "r²SCAN+rVV10 relaxation in VASP, with the learned potential PET-MAD choosing the steps, 16 runs (80 to 86 atoms): 250 to 1,472 s each on 32 vCPUs (AMD EPYC, Intel Xeon).", "r²SCAN+rVV10 relaxation of a molecule in VASP, with the learned potential PET-MAD choosing the steps, 4 runs (2 to 5 atoms): 61 to 286 s each on 8 vCPUs (AMD EPYC, Intel Xeon).", "r²SCAN+rVV10 single point of a molecule in VASP, after a rough start in RPBE, 4 runs (2 to 5 atoms): 95 to 199 s each on 8 vCPUs (AMD EPYC).", "relaxations with the learned potential PET-MAD and D3(BJ) (84 atoms): 214 s on 8 vCPUs (AMD EPYC).", "search for the step's paths with the learned potential PET-MAD and D3(BJ), 2 runs (86 atoms): 2,157 to 2,820 s each on 16 vCPUs (AMD EPYC).", "starts for a second search with the learned potential PET-MAD and D3(BJ), 2 runs (86 atoms): 219 to 253 s each on 8 vCPUs (AMD EPYC, Intel Xeon).", "searches for saddles and their ends with a learned potential, and not DFT, 2 runs (86 atoms): 42 to 289 s each on one shared H100.", "single points on a second search's paths with the learned potential PET-MAD and D3(BJ) (86 atoms): 80 s on 4 vCPUs (Intel Xeon).", "r²SCAN+rVV10 search for saddles and their ends in VASP, with the learned potential PET-MAD choosing the steps, 2 runs (86 atoms): 9,218 to 66,346 s each on 32 vCPUs (AMD EPYC, Intel Xeon).", "first guesses at the step's saddles with the learned potential PET-MAD and D3(BJ) (86 atoms): 356 s on 16 vCPUs (AMD EPYC).", "relaxations with a learned potential, and not DFT (81 atoms): 20 s on one shared H100.", "checks of the proposed structures with the learned potential PET-MAD and D3(BJ) (86 atoms): 43 s on 8 vCPUs (AMD EPYC).", "rev-vdW-DF2 single point of a molecule in VASP, after a rough start in RPBE, 2 runs (2 to 5 atoms): 33 to 129 s each on 8 vCPUs (AMD EPYC, Intel Xeon).", "RPBE single point of a molecule in VASP, after a rough start in RPBE, 2 runs (2 to 5 atoms): 24 to 41 s each on 8 vCPUs (AMD EPYC).", "HSE06-D3(BJ) single point of a molecule in VASP, after a rough start in RPBE, 2 runs (2 to 5 atoms): 38 to 54 s each on 8 vCPUs (AMD EPYC, Intel Xeon).", "rev-vdW-DF2 single point in VASP, after a rough start in RPBE, 6 runs (81 to 86 atoms): 303 to 2,233 s each on 16 vCPUs (AMD EPYC).", "RPBE single point in VASP, after a rough start in RPBE, 6 runs (81 to 86 atoms): 151 to 724 s each on 16 vCPUs (AMD EPYC).", "HSE06-D3(BJ) single point in VASP, after a rough start in RPBE, 6 runs (81 to 86 atoms): 521 to 14,480 s each on 32 vCPUs (AMD EPYC).", "r²SCAN+rVV10 force constants by finite differences in VASP, 6 runs (81 to 86 atoms): 2,964 to 8,205 s each on 32 vCPUs (AMD EPYC, Intel Xeon).", "r²SCAN+rVV10 force constants by finite differences in VASP, 2 runs (2 to 5 atoms): 281 to 731 s each on 8 vCPUs (AMD EPYC).", "search for open lines to the bond with the learned potential PET-MAD and D3(BJ) (86 atoms): 263 s on 16 vCPUs (Intel Xeon)."]}